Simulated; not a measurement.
{"formula": "Sr2Mg6RhIr", "space_group": "Fm-3m", "property": "electric field gradients and quadrupole couplings", "method": {"name": "r²SCAN", "program": "dft", "known_error": "In our tests on 74 crystals, 83 quadrupole couplings of various elements lay typically 10% from the measured ones, and within 25% four times in five, though small ones can be far off."}, "notes": ["The gradients are for atoms at rest. Vzz is the tensor's principal value of largest size. A coupling is the size of eQVzz/h, for the isotope's tabulated quadrupole moment Q (Stone, IAEA, INDC(NDS)-0833, 2021).", "Spin–orbit coupling is left out, which can move the gradients at and beside Ir. In our tests it moved some heavy elements' by next to nothing, and Bi's in Bi₂Se₃ by over half."], "structure": {"cell": {"a": 10.105}, "sites": [["Sr", "8c", 0.25, 0.25, 0.25], ["Mg", "24e", 0.2492, 0, 0], ["Rh", "4a", 0, 0, 0], ["Ir", "4b", 0.5, 0.5, 0.5]], "relaxed_in": "r²SCAN", "starting_structure": "a calculated one from the Alexandria database"}, "values": {"sites": {"Sr": {"Vzz_1e21_V_per_m2": 0.0}, "Mg": {"Vzz_1e21_V_per_m2": -3.55, "asymmetry": 0.0, "Vzz_axis": "along ⟨100⟩ (along its bonds to Ir and Rh)", "isotope": "25Mg", "quadrupole_coupling_size_MHz": 17.1, "highest_NQR_line_MHz": 5.13}, "Rh": {"Vzz_1e21_V_per_m2": 0.0}, "Ir": {"Vzz_1e21_V_per_m2": 0.0}}}, "ground_state": {"method": "r²SCAN", "program": "dft", "energy_above_hull_meV_per_atom": 36, "magnetic_order": "none"}, "notes_on_the_results": {"notes": ["Among the atoms of Mg, Vzz lies along 3 different directions."]}, "run_times": {"this_property": ["r²SCAN single point with electric field gradients (10 atoms, 12×12×12 k-mesh): 9 s on 16 vCPUs (AMD EPYC).", "r²SCAN single point with electric field gradients (10 atoms, 9×9×9 k-mesh): 17 s on 4 vCPUs (AMD EPYC).", "Together these used 3.5 vCPU-minutes."]}}